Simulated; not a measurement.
{"material": "amorphous SiO₂/largely crystalline HfO₂ with an oxide layer of 50% Gd and 50% Zr", "family": "dipole layers between amorphous silica and largely crystalline hafnia", "design": {"dopant": "Gd", "codopant": "Zr", "share": 50}, "added_cations_1e14_per_cm2": {"Gd": 3.63, "Zr": 3.63}, "method": "Learned potentials made this structure. NEP89 quenched the two films, and PET-MAD relaxed them, and then, with every mass set to 25 u, melted the middle of the stack at 5000 K, held it at 3200 K for 4.5 ps, cooled it to 1400 K in 9 ps and then to 100 K, and relaxed it. r²SCAN in VASP at 420 eV (PAW, Γ point, dipole correction) then relaxed it for up to 12 steps, towards 0.12 eV/Å. Atoms tagged 0 stayed where the potentials put them, and those tagged 2 moved as one body. A threshold shift is the vacuum step of a blank, which is the same stack with a layer of HfO₂, less this stack's. The learned potential is poor for open 4f shells, so it melted Y in place of Gd, and only the DFT relaxation tells the two apart. There Gd is trivalent, with its 4f electrons held in the core, so their levels are left out of the gap. Our DFT code has no PAW file of Eu, Gd or Yb with 4f in the core, so VASP calculated these cells. The undoped ones are our DFT code's.", "check_against_measurements": "This method missed its check: for six elements, differences between mean shifts were 0.32 V off, where 0.25 was allowed and predicting no change gives 0.44. That supports a large change's direction, and not its size. The other quantities are unchecked. Measured with Gd alone, in other stacks: about −0.35 V from a cap of unknown dose, though +0.11 V without the gate's silicon overlayer (Caraveo-Frescas et al., Applied Physics Letters, 2012). No measured shift was compared for Zr.", "limits": "There is no silicon channel, gate metal or fixed charge, and the layer was put at the interface by hand. The potentials have no explicit long-range electrostatics. PET-MAD's energies favour large dipoles more than r²SCAN's do, so it probably exaggerates differences between layers. The slab's free faces can set its gap. The melt's height is fixed by an assumed volume for each oxide, which the added thickness mostly repeats.", "note": "This is one small glass. Its step scatters from glass to glass by 0.6 to 1.2 V, depending on the layer, so only the mean of many is a prediction. A state's shares are of its weight inside VASP's PAW spheres, and another division would give other shares.", "zero_of_the_shifts": "The blank only adds HfO₂ to HfO₂, which should shift nothing, yet its vacuum step lies 0.26 ± 0.05 V from that of the stack with no layer, for an unknown cause. So the zero of these shifts is unsure by about that much, and those from the blank were mostly more negative than the measured ones. This layer's mean shift is negative from the blank and positive from the stack with no layer, so the calculation doesn't show which way it moves a threshold.", "threshold_shift_of_all_cells_V": {"mean": -0.202, "standard_error": 0.063, "cells": 128, "mean_from_the_stack_with_no_layer": 0.063}, "r2SCAN": {"vacuum_step_hafnia_less_silica_eV": -0.629, "slab_gap_eV": 4.163, "highest_filled_state_shares": {"O": 0.88, "Si": 0.0, "Hf": 0.05, "Zr": 0.0, "Gd": 0.07}, "lowest_empty_state_shares": {"O": 0.14, "Si": 0.0, "Hf": 0.85, "Zr": 0.01, "Gd": 0.01}, "threshold_shift_V": -0.76, "largest_force_left_eV_per_angstrom": 0.082, "dopants": {"Gd": {"effective_coordination_number": 5.17, "oxygen_bond_angstrom": 2.259, "share_of_its_oxygens_on_Si": 0.29, "share_of_its_oxygens_on_Hf": 0.75}, "Zr": {"effective_coordination_number": 4.9, "oxygen_bond_angstrom": 2.067, "share_of_its_oxygens_on_Si": 0.48, "share_of_its_oxygens_on_Hf": 0.62}}, "Si_O_Si_bridges": 39, "oxygens_on_one_Si": 17, "O_O_bonds": 0}, "structure_from_the_learned_potentials": {"cell_angstrom": [10.5, 10.5, 29.0], "elements": "O O O Si O O Si Si O O O O O O Si O O Si Si O O O Si O O Si Si Si Si O O O Si Si O O O O O O O O O Si O Si O O O O O O Si Si Si O Si O Si O Si O O Si O Si Si O O O O O O O Hf O O O Hf O O O Hf O O O O Hf Hf Hf O Hf Hf Hf O Hf Hf O Hf O Hf Hf O O O Hf Hf O O O O O Hf O O O Hf O O O Hf Hf O Hf O Hf Hf O O O O O O O O O Hf O O O O O O O O O Zr O Zr O Zr O O O Gd Gd O O O O O Gd O O Gd Zr", "tags": "0010101110110011100001100000111101010111100011001100110001111111000011002121222112111212221121211121112122122111121222122221211111122211222212121111111111111111111111", "positions_angstrom": [[1.993, 1.491, 8.734], [4.124, 2.274, 7.338], [9.695, 8.208, 12.402], [9.264, 4.665, 5.813], [8.751, 8.83, 9.885], [5.684, 2.677, 5.306], [4.977, 9.128, 9.1], [2.848, 5.112, 10.129], [8.03, 0.719, 10.157], [8.797, 4.752, 7.368], [6.763, 1.396, 12.371], [9.22, 6.308, 10.624], [2.145, 7.383, 7.798], [10.11, 0.345, 8.49], [5.776, 6.07, 9.372], [7.278, 0.088, 14.768], [3.234, 3.581, 9.637], [0.971, 0.713, 7.727], [4.201, 2.12, 5.732], [4.209, 0.537, 5.37], [8.827, 8.846, 5.823], [1.56, 4.429, 15.153], [8.73, 10.222, 9.074], [0.707, 1.694, 6.444], [6.186, 9.282, 5.802], [2.077, 8.446, 6.565], [9.853, 7.606, 6.133], [4.667, 9.713, 6.19], [3.16, 0.981, 13.565], [3.754, 0.589, 12.087], [4.194, 5.917, 9.647], [6.485, 4.944, 8.409], [0.854, 7.152, 8.762], [8.112, 5.17, 10.953], [7.365, 2.613, 7.437], [5.772, 7.729, 8.913], [4.688, 10.034, 7.779], [4.475, 8.6, 12.461], [6.658, 5.914, 10.738], [0.605, 8.053, 10.079], [1.658, 0.42, 13.617], [10.065, 7.369, 7.759], [2.804, 2.816, 5.159], [7.881, 3.848, 8.355], [3.209, 2.584, 13.794], [6.166, 8.23, 17.061], [1.689, 9.894, 7.17], [1.978, 3.761, 7.436], [8.175, 4.583, 12.448], [5.656, 10.127, 10.454], [3.549, 8.567, 5.89], [7.71, 10.076, 7.826], [4.206, 9.711, 11.406], [8.038, 6.271, 16.63], [2.926, 2.761, 8.305], [8.186, 3.61, 5.14], [1.425, 3.113, 6.05], [3.602, 9.126, 9.998], [7.626, 1.367, 13.793], [7.246, 2.707, 14.678], [7.058, 0.18, 11.334], [9.205, 1.193, 13.471], [3.922, 0.454, 14.93], [9.668, 7.866, 10.849], [9.304, 6.249, 5.397], [7.235, 2.443, 5.815], [7.643, 9.903, 6.216], [7.726, 0.898, 5.524], [8.343, 3.89, 9.893], [1.474, 5.738, 9.467], [0.268, 4.088, 5.48], [0.856, 7.983, 5.581], [8.312, 4.861, 23.807], [9.446, 8.012, 20.119], [1.767, 3.108, 23.431], [3.742, 6.046, 17.865], [8.309, 1.361, 23.803], [0.296, 10.109, 22.046], [9.682, 8.358, 22.332], [6.821, 3.118, 17.918], [10.171, 2.197, 15.93], [0.294, 3.11, 22.044], [0.1, 0.564, 14.797], [0.783, 5.83, 17.34], [8.746, 6.408, 18.097], [3.019, 10.116, 21.848], [4.279, 8.423, 20.236], [1.768, 10.109, 23.433], [1.768, 6.607, 23.427], [7.019, 6.608, 23.435], [4.323, 4.836, 20.16], [2.782, 3.266, 19.614], [4.434, 8.361, 22.33], [5.45, 10.19, 19.545], [3.062, 8.361, 23.799], [8.727, 10.148, 19.572], [7.638, 6.886, 19.818], [7.052, 8.835, 19.911], [7.015, 3.108, 23.432], [4.014, 4.512, 15.793], [8.115, 3.191, 19.578], [0.012, 4.118, 16.448], [0.619, 1.36, 23.859], [9.526, 3.281, 18.167], [3.062, 4.858, 23.798], [9.682, 1.359, 22.332], [0.229, 1.474, 18.099], [5.871, 8.362, 23.86], [5.544, 3.108, 22.042], [3.111, 6.493, 14.286], [9.432, 1.512, 20.176], [1.584, 0.571, 16.539], [5.505, 4.693, 18.073], [3.021, 6.61, 21.844], [1.662, 1.618, 19.613], [5.546, 6.61, 22.045], [4.429, 1.358, 22.332], [0.621, 4.862, 23.857], [8.902, 0.481, 17.653], [8.27, 10.109, 21.849], [7.017, 10.109, 23.432], [9.68, 4.859, 22.332], [8.312, 8.359, 23.805], [3.342, 4.62, 13.619], [0.621, 8.356, 23.858], [2.554, 6.075, 16.229], [3.325, 6.626, 19.739], [6.879, 4.949, 19.628], [9.846, 9.301, 15.014], [2.147, 8.04, 16.285], [9.43, 4.989, 20.242], [8.269, 6.609, 21.849], [0.296, 6.608, 22.038], [5.87, 4.859, 23.857], [7.024, 0.992, 19.444], [1.774, 5.066, 19.796], [4.433, 4.859, 22.328], [5.868, 1.358, 23.858], [3.015, 3.104, 21.845], [3.061, 1.36, 23.808], [6.107, 7.107, 18.264], [8.266, 3.112, 21.848], [4.313, 1.184, 20.27], [5.548, 10.11, 22.039], [9.006, 5.386, 15.629], [4.151, 3.124, 18.129], [0.209, 6.306, 19.255], [1.549, 3.191, 17.649], [8.37, 8.692, 13.862], [7.372, 9.421, 12.246], [3.141, 9.646, 16.379], [3.72, 10.035, 18.213], [7.612, 7.855, 16.301], [5.343, 5.042, 13.499], [2.17, 9.959, 19.825], [3.084, 2.652, 16.223], [4.943, 8.202, 15.983], [6.206, 9.781, 17.561], [0.209, 10.086, 18.977], [2.794, 5.014, 11.746], [6.668, 5.386, 16.383], [7.146, 1.218, 16.834], [1.666, 7.711, 19.524], [7.311, 6.909, 13.923], [5.11, 7.299, 13.939], [7.219, 4.775, 14.163]]}, "structure_after_r2SCAN": {"cell_angstrom": [10.5, 10.5, 29.0], "elements": "O O O Si O O Si Si O O O O O O Si O O Si Si O O O Si O O Si Si Si Si O O O Si Si O O O O O O O O O Si O Si O O O O O O Si Si Si O Si O Si O Si O O Si O Si Si O O O O O O O Hf O O O Hf O O O Hf O O O O Hf Hf Hf O Hf Hf Hf O Hf Hf O Hf O Hf Hf O O O Hf Hf O O O O O Hf O O O Hf O O O Hf Hf O Hf O Hf Hf O O O O O O O O O Hf O O O O O O O O O Zr O Zr O Zr O O O Gd Gd O O O O O Gd O O Gd Zr", "tags": "0010101110110011100001100000111101010111100011001100110001111111000011002121222112111212221121211121112122122111121222122221211111122211222212121111111111111111111111", "positions_angstrom": [[1.993, 1.491, 8.734], [4.124, 2.274, 7.338], [9.637, 8.257, 12.384], [9.264, 4.665, 5.813], [8.766, 8.818, 9.851], [5.684, 2.677, 5.306], [4.938, 9.118, 9.088], [2.834, 5.133, 10.055], [7.988, 0.701, 10.137], [8.797, 4.752, 7.368], [6.622, 1.404, 12.267], [9.218, 6.308, 10.625], [2.145, 7.383, 7.798], [10.11, 0.345, 8.49], [5.773, 6.074, 9.33], [7.124, 0.11, 14.639], [3.245, 3.593, 9.622], [0.971, 0.713, 7.727], [4.201, 2.12, 5.732], [4.209, 0.537, 5.37], [8.827, 8.846, 5.823], [1.435, 4.568, 14.973], [8.728, 10.219, 9.07], [0.707, 1.694, 6.444], [6.186, 9.282, 5.802], [2.077, 8.446, 6.565], [9.853, 7.606, 6.133], [4.667, 9.713, 6.19], [2.991, 1.106, 13.377], [3.542, 0.754, 11.865], [4.184, 5.926, 9.562], [6.491, 4.944, 8.377], [0.854, 7.152, 8.762], [8.107, 5.172, 10.931], [7.365, 2.613, 7.437], [5.759, 7.737, 8.903], [4.688, 10.034, 7.779], [4.266, 8.833, 12.446], [6.653, 5.914, 10.695], [0.611, 8.036, 10.088], [1.516, 0.472, 13.503], [10.065, 7.369, 7.759], [2.804, 2.816, 5.159], [7.881, 3.848, 8.355], [2.996, 2.703, 13.599], [6.019, 8.349, 16.855], [1.689, 9.894, 7.17], [1.978, 3.761, 7.436], [8.15, 4.552, 12.406], [5.551, 10.173, 10.384], [3.549, 8.567, 5.89], [7.71, 10.076, 7.826], [4.038, 9.844, 11.294], [7.879, 6.372, 16.434], [2.926, 2.761, 8.305], [8.186, 3.61, 5.14], [1.425, 3.113, 6.05], [3.52, 9.124, 9.919], [7.491, 1.394, 13.682], [7.112, 2.74, 14.554], [6.959, 0.173, 11.27], [9.066, 1.182, 13.365], [3.809, 0.604, 14.722], [9.66, 7.869, 10.846], [9.304, 6.249, 5.397], [7.235, 2.443, 5.815], [7.643, 9.903, 6.216], [7.726, 0.898, 5.524], [8.348, 3.887, 9.882], [1.442, 5.713, 9.395], [0.268, 4.088, 5.48], [0.856, 7.983, 5.581], [8.153, 5.023, 23.554], [9.283, 8.164, 19.879], [1.609, 3.27, 23.178], [3.6, 6.197, 17.651], [8.151, 1.524, 23.55], [0.138, 10.272, 21.793], [9.524, 8.521, 22.079], [6.66, 3.302, 17.78], [10.098, 2.34, 15.714], [0.136, 3.273, 21.791], [-0.02, 0.629, 14.706], [0.618, 5.97, 17.111], [8.58, 6.556, 17.89], [2.86, 10.278, 21.595], [4.109, 8.568, 19.989], [1.61, 10.271, 23.18], [1.61, 6.77, 23.174], [6.86, 6.771, 23.182], [4.161, 5.007, 19.925], [2.594, 3.438, 19.4], [4.276, 8.523, 22.077], [5.298, 10.322, 19.333], [2.904, 8.523, 23.546], [8.558, 10.3, 19.345], [7.475, 7.049, 19.608], [6.89, 8.974, 19.716], [6.856, 3.271, 23.179], [3.868, 4.615, 15.612], [7.99, 3.42, 19.366], [-0.117, 4.25, 16.23], [0.461, 1.522, 23.606], [9.359, 3.454, 17.925], [2.904, 5.021, 23.545], [9.524, 1.521, 22.079], [0.044, 1.651, 17.934], [5.713, 8.525, 23.607], [5.386, 3.27, 21.789], [3.001, 6.605, 14.13], [9.255, 1.69, 19.924], [1.423, 0.665, 16.392], [5.336, 4.84, 17.924], [2.862, 6.773, 21.591], [1.492, 1.795, 19.419], [5.388, 6.773, 21.792], [4.271, 1.521, 22.079], [0.463, 5.024, 23.604], [8.775, 0.648, 17.416], [8.111, 10.272, 21.596], [6.859, 10.272, 23.179], [9.522, 5.022, 22.079], [8.154, 8.521, 23.552], [3.221, 4.717, 13.521], [0.463, 8.519, 23.605], [2.401, 6.217, 16.042], [3.146, 6.785, 19.506], [6.726, 5.13, 19.449], [9.737, 9.366, 14.952], [2.003, 8.162, 16.131], [9.272, 5.135, 20.004], [8.11, 6.772, 21.596], [0.138, 6.771, 21.785], [5.712, 5.021, 23.604], [6.86, 1.095, 19.175], [1.615, 5.239, 19.568], [4.275, 5.021, 22.075], [5.71, 1.521, 23.605], [2.857, 3.267, 21.592], [2.902, 1.523, 23.554], [5.964, 7.231, 18.056], [8.108, 3.275, 21.595], [4.162, 1.318, 20.034], [5.39, 10.272, 21.786], [8.852, 5.476, 15.455], [3.986, 3.281, 17.954], [0.042, 6.478, 19.01], [1.378, 3.35, 17.474], [8.269, 8.744, 13.814], [7.238, 9.39, 12.158], [3.006, 9.768, 16.14], [3.631, 10.22, 17.941], [7.448, 7.953, 16.06], [5.222, 5.097, 13.351], [2.033, 10.125, 19.56], [2.92, 2.729, 16.064], [4.786, 8.328, 15.795], [6.104, 9.873, 17.379], [0.016, 10.252, 18.791], [2.74, 5.12, 11.652], [6.504, 5.496, 16.201], [6.952, 1.365, 16.687], [1.508, 7.862, 19.242], [7.236, 6.921, 13.756], [5.02, 7.399, 13.756], [7.076, 4.828, 14.042]]}, "run_times": ["melt and quench of 2 cells with the learned potential PET-MAD, 64 runs (166 atoms): 2,068 to 4,930 s each on 4 vCPUs (AMD EPYC, Intel Xeon).", "r²SCAN relaxation in VASP, 128 runs (166 atoms): 1,004 to 11,550 s each on 16 vCPUs (AMD EPYC, Intel Xeon).", "HSE06 single point in VASP, 4 runs (166 atoms): 1,607 to 2,056 s each on 16 vCPUs (AMD EPYC, Intel Xeon)."]}